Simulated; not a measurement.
{"formula": "Eu2LuS3", "space_group": "P-3m1", "property": "electric field gradients and quadrupole couplings", "method": {"name": "r²SCAN", "program": "dft", "known_error": "In our tests on 74 crystals, none a known magnet or with a U, 83 quadrupole couplings lay typically 10% from the measured ones, but small ones can be far off, and in four salts with nearly degenerate d orbitals Fe's Mössbauer splittings were mostly 1.6 to 3 times too large."}, "notes": ["The gradients are for atoms at rest. Vzz is the tensor's principal value of largest size. A coupling is the size of eQVzz/h, for the isotope's tabulated quadrupole moment Q (Stone, IAEA, INDC(NDS)-0833, 2021). A site's number counts its element's sites in the structure's order.", "Spin–orbit coupling is left out, which can move the gradients at and beside Eu and Lu. In our tests it moved some heavy elements' by next to nothing, and Bi's in Bi₂Se₃ by over half.", "We haven't compared a gradient at Eu with measurement, so the known error doesn't cover it.", "The gradients are those of the magnetic state, whose order, uneven filling of the orbitals or slight distortion can give a site a gradient or an asymmetry that the structure's symmetry forbids. Where it makes a site's atoms differ, the largest is given. An NQR line leaves out the hyperfine field of that order, which would split it.", "The remaining notes are on the crystal's structure and ground state.", "r²SCAN puts Eu's filled 4f levels too high, which narrows the gap of a compound of divalent Eu or closes it, and its volume can be 5% too small.", "r²SCAN can choose the wrong magnetic order in a metal."], "caution": "Some of these results are doubtful; see the notes after them.", "values": {"sites": {"Eu": {"Vzz_1e21_V_per_m2": -2.06, "asymmetry": 0.0, "isotope": "151Eu", "quadrupole_coupling_size_MHz": 45.0, "highest_NQR_line_MHz": 13.5}, "Lu": {"Vzz_1e21_V_per_m2": 2.41, "asymmetry": 0.0, "isotope": "175Lu", "quadrupole_coupling_size_MHz": 203, "highest_NQR_line_MHz": 43.6}, "S1": {"Vzz_1e21_V_per_m2": 1.07, "asymmetry": 0.0, "Vzz_axis": "along c", "isotope": "33S", "quadrupole_coupling_size_MHz": 1.8, "highest_NQR_line_MHz": 0.898}, "S2": {"Vzz_1e21_V_per_m2": -0.93, "asymmetry": 0.0, "Vzz_axis": "along c", "isotope": "33S", "quadrupole_coupling_size_MHz": 1.56, "highest_NQR_line_MHz": 0.782}}}, "structure": {"cell": {"a": 3.991, "c": 9.945}, "sites": [["Eu", "2d", "1/3", "2/3", 0.3278], ["Lu", "1a", 0, 0, 0], ["S", "1b", 0, 0, 0.5], ["S", "2d", "1/3", "2/3", 0.8525]], "relaxed_in": "r²SCAN", "starting_structure": "a calculated one from the Open Quantum Materials Database"}, "ground_state": {"method": "r²SCAN", "program": "dft", "energy_above_hull_meV_per_atom": 6, "magnetic_order": "antiferromagnetic", "kind_of_order_is_decided_in_this_method": false}, "notes_on_the_results": {"notes": ["By Löwdin's projections, S1's p orbital along the axis of Vzz holds 1.54 electrons, and the two across it 1.56 each on average; S2's p orbital along the axis of Vzz holds 1.57 electrons, and the two across it 1.56 each on average. These counts move charge from anions to cations, so they compare only between sites with like neighbours, and to about 0.03 electron. In our tests an imbalance of under 0.2 electron followed the gradient poorly.", "At Eu and Lu, a coarser mesh of k-points may change the gradient by up to a quarter, or by 0.04 × 10²¹ V/m² where it is small.", "The remaining notes are on the crystal's structure and ground state.", "The magnetic order is undecided, since the lowest states are too close to rank with confidence."]}, "run_times": {"this_property": ["r²SCAN single point with electric field gradients, 2 runs (12 atoms, spin-polarised): 13 s (441 k-points) and 23 s (882 k-points) on 16 vCPUs (AMD EPYC).", "r²SCAN single point (12 atoms, 768 k-points, spin-polarised): 70 s on 16 vCPUs (Intel Xeon).", "Together these used 28 vCPU-minutes."]}}